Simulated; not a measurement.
{"formula": "MgGa2H2F6", "space_group": "P-3m1", "property": "Bader charges", "method": {"name": "r²SCAN+rVV10, with Bader's analysis of the density", "program": "our DFT code", "known_error": "In our tests on over 100 crystals, our DFT code's and VASP's mean charges of an element differed by 0.01 e in the median, and by about 0.3 e at most, in perchlorates, where our DFT code's match a calculation with all the electrons."}, "notes": ["A Bader charge is not an oxidation state: in a salt it's usually smaller, and in an alloy it also counts how the atoms share the space.", "Our own script averages the atoms' charges, and gives any maximum of the density on a bond between two like atoms of a non-metal or metalloid to those atoms.", "The remaining notes are on the crystal's structure and ground state.", "The gap of a halide in r²SCAN+rVV10 is typically 25 to 35% too narrow, by our tests."], "values": {"mean_charges_e": {"Mg": 1.81, "Ga": 1.8, "H": -0.3, "F": -0.8}, "mean_basin_volumes_Å3": {"Mg": 4.4, "Ga": 11.4, "H": 11.3, "F": 16.9}}, "structure": {"cell": {"a": 5.585, "c": 5.748}, "sites": [["Mg", "1a", 0, 0, 0], ["Ga", "2d", "1/3", "2/3", 0.3383], ["H", "2d", "1/3", "2/3", 0.6032], ["F", "6i", 0.1662, 0.8338, 0.1977]], "relaxed_in": "r²SCAN+rVV10", "starting_structure": "a calculated one, made by putting other elements into a structure from the Materials Project or the Crystallography Open Database and relaxing it with the learned potential PET-OMat"}, "ground_state": {"method": "r²SCAN+rVV10", "program": "our DFT code", "energy_above_hull_meV_per_atom": 81, "magnetic_order": "none"}, "notes_on_the_results": {"notes": ["The basins leave out 2% of the cell, where the density is under 0.001 electrons per bohr³."]}, "run_times": {"this_property": ["Our DFT code, r²SCAN+rVV10 single point with Bader charges (11 atoms, 336 k-points): 17 s on 4 vCPUs (Intel Xeon)."]}}